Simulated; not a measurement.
{"film": "amorphous In–Ga–Zn oxide (In:Ga:Zn = 2:1:2)", "defect": "an added O₂ molecule", "series": "O₂ molecules in amorphous In–Ga–Zn oxide (In:Ga:Zn = 2:1:2), from site to site", "method": "Plane-wave PAW DFT in our DFT code, at the one k-point (¼, ¼, ¼) and at the film's own fixed lattice. r²SCAN found the structures, with the middle of a smooth cutoff at 330 eV in the searches and then at 540 eV. HSE06, DD-PBE0 and HISS are single points at those structures, at 510 eV. DD-PBE0 has 1/ε∞ = 0.265 of exact exchange, by the film's calculated ε∞, and HISS is a double range-separated hybrid. An even number of electrons was relaxed without spin, and then tested for a lower magnetic state in r²SCAN, but not in the hybrids. \"HSE06, relaxed\" is no single point, but has each structure converged again in HSE06. At each charge DFT relaxed starting structures about the site. Where a first round of those gave a form of the wanted sort, with an even number of electrons, a learned potential proposed more. The lowest form of that sort was taken, which needn't be the lowest in the cell. Where hops were searched, it then settled, step by step, into any lower minimum that it reaches with its charge kept, either over less than 0.2 eV or, if that minimum is no hop away, by a way no higher than its lowest hop. The film wasn't annealed about it. The two added O stay bonded: as a molecule at 0, a superoxide at −1 and a peroxide at −2. Unlike other even forms, the molecule was relaxed with spin, as a triplet, and has to keep at least 1.4 of its spin of 2 on its own atoms. Two separate added O may lie lower, and so may the charge −4, as two oxide ions. The first starts lay within about 3.5 Å of the chosen O, and were followed wherever they relaxed to. No dispersion correction was added, which would lower a molecule's energy in the film. Its turning and rattling are treated as harmonic vibrations, which is crude in a wide void. A formation energy has the Fermi level at the same method's conduction edge, counts O from ½O₂ at rest, and has Kumagai and Oba's correction for a charge's images. A level (q/q′) is the Fermi level at which those charges' lowest forms tie. Unless they say otherwise, levels are counted from the same method's conduction edge in the perfect cell, with its atoms at rest, so a positive one is in the band. The valence edge is that cell's highest filled level, and a level under it means that the holes would rather be in the band. Two charges' forms may lie at different places, and what is calculated from both then includes the energy of that move. The edges are from a 2×2×2 mesh through Γ. Electrons that spread over more than a quarter of the atoms are the band's, and give no value. Atoms' charges and spins, lengths and harmonic wavenumbers are r²SCAN's, the last with all but the defect's own atoms held. A free energy adds the ideal gases, those atoms' modes and an O₂'s spin states, less the chosen O's three modes for each O of the film that those atoms include or replace, and no other change in the film's vibrations or edges. To see whether the glass itself had relaxed, each of r²SCAN's forms was undone and relaxed, which can miss a gain. A form one hop away wasn't, and may include one. It's the end of a hop that was recorded, and others may end lower. In, Ga and Zn count as bonded to O, F or N within 2.65, 2.35 and 2.5 Å, and to Cl within 0.35 more. Two anions are bonded within 2.1 Å, or 2.3 with Cl. A metal's count of O leaves out an added O₂. Its bond to O is broken or made if it passes that length by 0.15 Å on both sides. Coordinates are in Å from the middle of the defect's anions, or from the O that has most of a lone hole, as are a form's distances to the chosen site and to other forms. The film's change leaves out any atom that is added or taken out, with its bonds.", "film's_making": "The film is modelled by 7 cubic, periodic and stoichiometric cells of 161 atoms, with no surface and no hydrogen of their own. A learned potential cooled each from a melt, at 10 K/ps from 1,900 to 700 K, at no pressure. 1 more of this film's cells was dropped for beginning to crystallise. r²SCAN relaxed the cells to zero pressure, though a cube keeps a shear stress of about 1 GPa, and aged them: it put a vacancy (neutral, and +2) or a proton at each O, or a hydride beside each metal atom, relaxed, undid that and relaxed again, and kept any form that was over 0.04 eV lower with no O–O or metal–metal bond. A wider search can still find lower ones. A sputtered or ALD film isn't made so, and its structure may differ.", "known_errors": "At 30 sites of ten such defects in three compositions, r²SCAN's search was repeated with up to twice the starts and other random shakes. Of their 55 forms, 51 kept their energy within 0.05 eV. The other four differed by 0.3 to 0.5 eV (20 to 35% of r²SCAN's mean gap), two each way, so a search can miss a lower form. In cells four times as large, relaxed again in r²SCAN at the lower cutoff and with no new search, 55 formation energies moved by 0.13 eV, and 39 levels by 0.12 (root mean squares; both about 9% of that gap). Those of charged added O, of two holes and of two trapped electrons moved by up to 0.5. At the same structures, 16 r²SCAN levels differed in VASP by 0.04 eV, and 47 formation energies by 0.08 (root mean squares; 3 and 6% of that gap). From each method's conduction edge, 27 two-electron levels of added O, and of N, F or Cl in an O's place, lay on average 0.60 eV higher in r²SCAN than in the RPA with G₀W₀'s edge, and 0.42 higher in HSE06 (20 and 14% of G₀W₀'s gap). DD-PBE0's and HISS's differed from the RPA's by 2 and 4% of it (root mean squares).", "lab_check": "No energy or level of this defect in an amorphous film was compared with a measurement, so those and their trends with composition are unchecked. We found no sound measured energy of a peroxide of In, Ga or Zn. In crystals, the enthalpies of making Li₂O₂, SrO₂ and BaO₂ from their metals' oxides and O₂ were compared with measured ones, at 298 K and with r²SCAN's harmonic modes. HSE06's were too high by 0.29 eV for each added O (a root mean square; 49% of their size), which misses our bar of 0.2 eV, DD-PBE0's by 49%, HISS's by 41% and r²SCAN's by 27%. HSE06's changes between metals were off by 17% of the measured changes, within our bar of 50%. HSE06's gap of amorphous InGaZnO₄ is 21% under measured ones, and DD-PBE0's and HISS's are 8 to 9% over.", "cell": {"atoms": "In28 Ga14 Zn28 O91", "side_Å": 12.62, "film's_density_g/cm³": 6.03}, "site": "cell 3, site 156, an O that was chosen beside its cell's widest void", "cell's_gap_eV": {"r²SCAN": 1.2, "HSE06": 2.32, "DD-PBE0": 3.15, "HISS": 3.23, "HSE06, relaxed": 2.36}, "calculated_static_permittivity_in_the_correction": 13.2, "charges": [{"charge": "0", "starting_structures": "28, of which 3 shared their charge with a band, or had another spin on the molecule", "it_is": "a triplet O₂ molecule", "bonds": ["O–O at 1.221 Å"], "its_anions": [{"atom": "O", "its_metals_(and_how_many_O_each_has)": "Zn at 2.35 Å (4 O)", "Bader_charge_e": -0.03, "spin": 0.92}, {"atom": "O", "its_metals_(and_how_many_O_each_has)": "In at 2.56 Å (5 O)", "Bader_charge_e": -0.19, "spin": 0.77}], "from_the_chosen_site_Å": 1.86, "film's_change": {"furthest_move": "O by 0.75 Å", "move_over_0.5_Å": "1 O"}, "its_own_atoms'_wavenumbers_cm⁻¹": [1446, 242, 228, 191, 165, 103], "formation_energy_eV": {"r²SCAN": 0.9, "HSE06": 1.42, "DD-PBE0": 1.4, "HISS": 1.31, "HSE06, relaxed": 1.38}, "to_add_for_a_free_energy_eV": {"against": "0.2 bar of O₂", "100 °C": 0.65, "250 °C": 0.9}}, {"charge": "−1", "starting_structures": "14", "it_is": "a superoxide ion", "bonds": ["O–O at 1.330 Å"], "its_anions": [{"atom": "O", "its_metals_(and_how_many_O_each_has)": "Zn at 2.19 Å (4 O), Ga at 2.30 Å (4 O)", "Bader_charge_e": -0.44, "spin": 0.42}, {"atom": "O", "its_metals_(and_how_many_O_each_has)": "In at 2.33 Å (5 O), Zn at 2.42 Å (4 O)", "Bader_charge_e": -0.42, "spin": 0.41}], "from_the_chosen_site_Å": 2.46, "film's_change": {"furthest_move": "O by 0.78 Å", "move_over_0.5_Å": "1 O", "bonds_made": "1 In–O and 1 Zn–O"}, "its_own_atoms'_wavenumbers_cm⁻¹": [1122, 408, 305, 304, 228, 184], "highest_filled_Kohn–Sham_level,_where_it's_over_the_valence_edge_and_lies_at_the_defect,_from_the_conduction_edge_eV": {"r²SCAN": -0.71, "HSE06": -1.93, "DD-PBE0": -2.79, "HISS": -2.95, "HSE06, relaxed": -1.78}, "formation_energy_eV": {"r²SCAN": 0.52, "HSE06": 0.83, "DD-PBE0": 0.45, "HISS": 0.34, "HSE06, relaxed": 0.78}, "of_which_the_images'_correction_in_r²SCAN_eV": 0.07, "to_add_for_a_free_energy_eV": {"against": "0.2 bar of O₂", "100 °C": 0.72}}, {"charge": "−2", "starting_structures": "40", "it_is": "a peroxide ion", "bonds": ["O–O at 1.495 Å"], "its_anions": [{"atom": "O", "its_metals_(and_how_many_O_each_has)": "Zn at 2.07 Å (4 O), Zn at 2.08 Å (3 O), In at 2.28 Å (5 O)", "Bader_charge_e": -0.73}, {"atom": "O", "its_metals_(and_how_many_O_each_has)": "Zn at 2.15 Å (4 O), In at 2.24 Å (5 O)", "Bader_charge_e": -0.67}], "from_the_chosen_site_Å": 2.27, "film's_change": {"furthest_move": "O by 1.08 Å", "move_over_0.5_Å": "5 O, 1 Zn and 1 In", "bonds_broken": "1 In–O and 3 Zn–O", "bonds_made": "3 In–O and 3 Zn–O"}, "its_own_atoms'_wavenumbers_cm⁻¹": [842, 472, 422, 356, 312, 214], "highest_filled_Kohn–Sham_level,_where_it's_over_the_valence_edge_and_lies_at_the_defect,_from_the_conduction_edge_eV": {"HSE06, relaxed": -1.54}, "formation_energy_eV": {"r²SCAN": 0.26, "HSE06": 0.4, "DD-PBE0": -0.33, "HISS": -0.49, "HSE06, relaxed": 0.34}, "of_which_the_images'_correction_in_r²SCAN_eV": 0.33, "to_add_for_a_free_energy_eV": {"against": "0.2 bar of O₂"}}], "between_the_charges'_forms_in_r²SCAN_Å": {"0 and −1": 4.2, "0 and −2": 3.8, "−1 and −2": 1.4}, "levels_from_the_conduction_edge_eV": {"(0/−2)": {"r²SCAN": -0.32, "HSE06": -0.51, "DD-PBE0": -0.87, "HISS": -0.9, "HSE06, relaxed": -0.52}, "(0/−1)": {"r²SCAN": -0.39, "HSE06": -0.59, "DD-PBE0": -0.95, "HISS": -0.97, "HSE06, relaxed": -0.61}, "(−1/−2)": {"r²SCAN": -0.26, "HSE06": -0.42, "DD-PBE0": -0.78, "HISS": -0.82, "HSE06, relaxed": -0.44}}, "correlation_energy_U,_the_second_electron's_level_less_the_first's_eV": {"r²SCAN": 0.13, "HSE06": 0.17, "DD-PBE0": 0.17, "HISS": 0.15, "HSE06, relaxed": 0.17}, "stablest_of_these_charges_at_the_conduction_edge,_before_any_hop": {"r²SCAN": "−2", "HSE06": "−2", "DD-PBE0": "−2", "HISS": "−2", "HSE06, relaxed": "−2"}, "those_methods_agree_on_it": true, "note_on_the_runs": "A run of rough relaxations has up to four, with the time of all and the steps of the longest.", "run_times": ["rough r²SCAN relaxations of a search, in our DFT code, 8 runs (161 to 163 atoms): 42 to 2,177 s each on 8 vCPUs (AMD EPYC, Intel Xeon).", "rough r²SCAN relaxations of a search, in our DFT code, 29 runs (161 to 163 atoms): 68 to 1,907 s each on 4 vCPUs (AMD EPYC, Intel Xeon).", "relaxations with a learned potential, and not DFT, 2 runs (163 atoms): 7 s each on one shared H100.", "r²SCAN relaxation and single point, in our DFT code (163 atoms): 279 s on 16 vCPUs (AMD EPYC).", "single points in HSE06, DD-PBE0, HISS, with the search for lower states, in our DFT code, 3 runs (163 atoms): 62 to 300 s each on one H100.", "HSE06 relaxation and single point, in our DFT code, 3 runs (163 atoms): 33 to 92 s each on one H100.", "r²SCAN force constants by finite differences, in our DFT code, 4 runs (161 to 163 atoms): 245 to 2,662 s each on 8 vCPUs (Intel Xeon).", "r²SCAN relaxation and single point, in our DFT code, 6 runs (161 to 163 atoms): 135 to 462 s each on 8 vCPUs (AMD EPYC, Intel Xeon).", "the molecule O₂ in each method, in our DFT code (2 atoms): 48 s on one H200.", "single points in HSE06, DD-PBE0, HISS, with the search for lower states, in our DFT code (161 atoms): 58 s on one H200.", "HSE06 relaxation and single point, in our DFT code (161 atoms): 19 s on one H200.", "single points in r²SCAN, HSE06, DD-PBE0, HISS, with the search for lower states, in our DFT code (161 atoms): 119 s on one H200.", "single points in HSE06, with the search for lower states, in our DFT code (161 atoms): 34 s on one H200."]}